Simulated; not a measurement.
{"material": "amorphous Si₇₈Zr₂₂ oxynitride with 21% N", "nominal_atomic_percent": {"N": 13.53, "O": 50.89, "Si": 27.76, "Zr": 7.83}, "how_its_cells_were_made": "The learned potential PET-MAD-S 1.6 cooled 6 melts of about 103 atoms (starting temperature 4000 to 4500 K) at 88 to 98 K/ps, with its pressure corrected to DFT's, to 45% of their starting temperature, and then to 300 K in a few ps. VASP, in r²SCAN+rVV10 without spin, then relaxed each glass's atoms and volume at 0 K. Springs kept the hot anions from pairing. So fast a quench leaves more disorder than a real glass has, and the composition may really crystallise or unmix.", "cell": "Number 5 of 6. One cell's values scatter about the glass's.", "atoms_in_the_cell": {"N": 14, "O": 53, "Si": 29, "Zr": 8}, "structure": {"method": "A learned potential's quench, last relaxed in r²SCAN+rVV10 by our DFT code.", "cubic_cell_side_angstrom": 11.094, "positions_angstrom": {"N": [[9.64, 7.58, 10.95], [10.92, 5.74, 1.74], [3.11, 9.45, 2.69], [1.23, 0.64, 2.69], [6.04, 2.34, 2.57], [1.35, 3.51, 3.61], [2.17, 8.56, 9.55], [8.57, 2.81, 6.26], [0.7, 7.85, 3.81], [1.95, 5.33, 5.32], [4.87, 7.37, 8.91], [9.18, 5.19, 7.56], [1.04, 8.29, 1.16], [6.62, 7.21, 11.02]], "O": [[4.38, 8.87, 11.02], [6.16, 5.36, 8.8], [4.98, 2.99, 8.75], [5.55, 8.14, 2.14], [8.09, 3.34, 3.77], [0.25, 3.0, 1.24], [4.23, 4.42, 2.58], [3.52, 7.57, 5.8], [2.53, 6.55, 2.7], [9.52, 7.87, 2.36], [7.45, 0.42, 7.25], [1.08, 9.41, 7.14], [9.93, 10.88, 7.04], [5.64, 10.69, 2.57], [3.75, 3.28, 5.16], [8.18, 8.97, 6.71], [1.7, 6.85, 7.52], [2.26, 4.57, 0.84], [8.5, 5.14, 10.79], [8.74, 9.82, 9.13], [1.05, 0.85, 7.87], [8.16, 2.51, 1.15], [10.68, 7.89, 8.64], [3.94, 5.39, 7.1], [3.46, 1.32, 10.13], [3.66, 1.04, 1.81], [10.11, 10.04, 3.69], [2.14, 10.59, 0.4], [3.9, 1.15, 6.9], [7.85, 3.12, 8.87], [6.18, 7.26, 6.38], [6.38, 1.13, 9.71], [7.71, 0.71, 4.64], [4.38, 0.94, 4.3], [5.99, 3.45, 10.98], [4.2, 6.37, 0.78], [5.24, 8.92, 4.52], [1.82, 3.16, 8.9], [10.43, 2.84, 8.2], [10.32, 1.61, 3.45], [1.34, 2.88, 6.31], [6.03, 2.34, 5.8], [5.16, 6.22, 4.25], [11.02, 9.83, 10.33], [3.57, 5.14, 9.65], [0.16, 4.89, 10.31], [10.05, 4.75, 4.77], [0.72, 0.15, 5.31], [7.45, 5.21, 5.21], [9.42, 7.53, 4.95], [6.88, 4.81, 2.01], [7.96, 7.22, 8.69], [4.33, 9.91, 8.56]], "Si": [[10.18, 8.38, 3.84], [0.43, 10.86, 6.87], [1.38, 9.32, 10.9], [8.65, 4.09, 5.11], [0.87, 2.47, 7.81], [0.67, 2.32, 2.68], [6.74, 3.28, 1.3], [10.69, 7.38, 1.22], [4.46, 1.87, 5.62], [4.56, 5.71, 8.55], [6.51, 6.89, 9.34], [3.34, 5.46, 1.77], [2.75, 6.28, 6.41], [4.96, 1.07, 2.79], [2.12, 3.67, 5.12], [9.0, 3.5, 7.77], [3.92, 8.66, 9.45], [9.84, 8.85, 9.8], [1.19, 8.21, 8.19], [4.85, 9.32, 3.02], [5.06, 7.49, 5.27], [6.42, 2.74, 9.53], [2.55, 10.96, 1.91], [5.16, 7.66, 0.66], [8.52, 10.27, 7.54], [0.07, 0.17, 3.86], [1.93, 8.12, 2.65], [7.48, 1.52, 6.02], [0.55, 4.56, 0.74]], "Zr": [[8.22, 1.59, 2.94], [8.13, 6.95, 6.52], [5.81, 4.43, 3.89], [0.47, 5.67, 3.93], [8.05, 6.35, 1.06], [3.28, 3.28, 10.14], [9.76, 5.88, 9.39], [4.65, 0.73, 8.75]]}}, "density": {"method": "The volume that VASP's r²SCAN+rVV10 gave after the learned potential's quench.", "known_error": "It was 4% from the measured density (root mean square) in 45 oxide glasses and dense films.", "g_per_cm3": 3.15}, "thermal_conductivity": {"method": "Calculated by the harmonic theory of Allen and Feldman, in r²SCAN+rVV10 without spin, by our plane-wave PAW DFT code. That relaxed the cell's atoms again at its volume, to 0.003 eV/Å, and found its force constants by perturbation theory, at 500 eV and Γ. They were interpolated to 4×4×4 wavevectors, with the long-ranged forces of the Born charges. A mode's diffusivity sums its couplings to the others by the heat flux, and we gave that sum's delta function a Gaussian's standard deviation of 1.4 meV, which is four spacings of the lower half of the modes. The modes have Bose–Einstein statistics, and the structure is frozen at every temperature. Anharmonicity, the long free paths of sound waves, any electrons' heat and a film's interfaces are left out.", "known_error": "It usually reads low, and it failed its check on films. For about 55 bulk oxide glasses at room temperature, it gave a median 0.8 of the measured value, and 0.65 to 1.1 for eight in ten. About a quarter of those were measured as diffusivities, which we multiplied by our own heat capacities. For 19 oxide and nitride films the median was 0.8 too, but that range was 0.5 to 1.6, and it predicted the changes between one laboratory's films no better than assuming none. In–Zn and In–Ga–Zn oxides read 0.45 to 0.75, and no oxide of Hf or Zr could be checked. Other temperatures are nearly unchecked, and the cold values can be much lower still, as Si₃N₄'s was at 100 K.", "at_300_k_w_per_m_k": 0.813, "along_x_y_and_z_at_300_k_w_per_m_k": [0.746, 0.846, 0.847], "by_temperature_w_per_m_k": {"100 K": 0.392, "150 K": 0.55, "200 K": 0.664, "250 K": 0.748, "300 K": 0.813, "400 K": 0.903, "500 K": 0.96, "600 K": 0.997}}, "dielectric_response": {"method": "Perturbation theory in r²SCAN+rVV10 by our DFT code, on a shifted 2×2×2 mesh, with the ions' part from the harmonic modes at Γ. One soft mode can dominate that part in a cell.", "known_error": "These weren't themselves checked against measurements. In 356 oxide cells both constants were a median 2% above those of a method in VASP, whose static constant erred by about 25% against measured oxides. That one was 1.6 to 1.8 times too high for five of nine films with much La or Zr, and only 0.4 to 0.6 of the four highest measured constants, those of Nb₂O₅, SrTa₂O₆, LaLuO₃ and a bismuth borate.", "electronic_dielectric_constant": 3.06, "static_dielectric_constant": 7.59, "mean_born_charges_e": {"N": -2.28, "O": -1.89, "Si": 3.33, "Zr": 4.43}}, "run_times": ["r²SCAN+rVV10 relaxation, perturbation theory with a field and Allen–Feldman sums in our DFT code (104 atoms): 506 s on 16 vCPUs (AMD EPYC)."]}